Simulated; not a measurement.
{"step": "RhCl3* + Si* → RhCl2* + SiCl*", "face": "MnP-type RhSi(011)", "about": "Part of a network of reactions for the thermal atomic layer deposition of RhSi on itself. The slab was cut from the crystal at rev-vdW-DF2's lattice (a = 5.570, b = 3.107, c = 6.393 Å), and is 7.0 Å thick, with its lowest 50% of atoms held and Si outermost. In rev-vdW-DF2 it had the lowest surface energy of 38 endings of 9 low-index faces that aren't polar, each in its smallest cell, at chemical potentials midway between those of the film's equilibria with its two neighbouring solids. In rev-vdW-DF2's tests of this slab with Cl, CO and an adatom, a finer k-mesh than the energies' moved an energy of adsorption by up to 0.02 eV (1.2%), and more held layers by 0.05 eV (3.8%), where the percentages are of those energies' mean size. The film is taken to be this form of the crystal, though it may grow in another, or be amorphous.", "method": "Plane-wave PAW DFT in our DFT code. rev-vdW-DF2 made the structures and vibrations, from starts that learned potentials proposed, and r²SCAN+rVV10, optB88-vdW and RPBE are single points on those structures. optB88-vdW is close kin to rev-vdW-DF2, so their agreement shows little, and RPBE has no dispersion, so it binds large fragments too weakly. A star marks what is adsorbed. Each fragment is alone in its cell on a clean face, where a film that grows is crowded and rough. Energies are electronic, with no zero-point energy unless they say so. The slab is Rh48Si48, with its lowest 48 atoms held, in a cell of 1.58 nm² by 25 Å, with a dipole correction. Its k-mesh is 2×2 shifted for structures and 2×2 shifted for energies, which are extrapolated from a Gaussian smearing of 0.2 eV. Each energy had a search for lower electronic states. rev-vdW-DF2's also tested for a magnet, and the other methods have spin only where it found one. Wavenumbers are with the slab held still, so by the reduced mass the stretch of a bond to one of its atoms is too low, by up to about half where that atom is much the lighter. Reactants and products are each at their lowest found, and apart, from runs that aren't among those timed here. For a metal complex that any cycle doses, a whole silane, H2, O2, O3 and N2O, that is only among the forms in which it lands from the gas. Atoms count as bonded within 1.22 times the sum of their covalent radii plus 0.1 Å, and hollows of different stacking aren't told apart.", "search": "The learned potential PET-MAD began 18 scans and 40 guesses with the bonds half made, and refined the lowest, which it also tried at 24 other places. Another learned potential climbed from 32 copies of the lowest tops. DFT tried 2 of the lowest paths, and a lower one may exist. Moves between sites and conformers are taken to be faster than the step. One calculator jumped between all these structures, which is the likely cause of any warning on its trajectory's energy.", "known_errors": ["Against 15 barriers of small molecules on Ru, Rh, Ir and NiAl, derived from measurements (three are those of functionals that match molecular beams, one of them RPBE), the mean absolute error was 0.41 eV (46% of the mean size) in rev-vdW-DF2, 0.50 (55%) in r²SCAN+rVV10, 0.35 (39%) in optB88-vdW and 0.16 (18%) in RPBE. On average rev-vdW-DF2 put the 7 from the gas 0.56 eV (77%) too low, the 5 splittings on the surface 0.29 eV (31%) too low and the 3 recombinations 0.28 eV (22%) too high. In rev-vdW-DF2, 29 differences between them of over 0.2 eV (0.87 on average) were 58% off, and 86% had the right sign. So rev-vdW-DF2 missed our pass mark (0.2 eV and 25%, with differences under 50% off and 85% right in sign). RPBE met it. Trends between faces are barely tested. No measured case had a halogen, a precursor or a large ligand, or was on Mo or a silicide.", "In all 26 whole reactions that were checked against tabulated enthalpies (of metal halides, carbonyls and RuO₄), all four methods put the way from the gaseous precursor to the film too far uphill, by a mean 1.6 to 1.9 eV a molecule (47% to 57% of the mean size). Their spread doesn't show this error, and how it's shared among the steps is unknown.", "A random 162 steps were searched again on PET-MAD alone, about three times as hard and from another seed. In rev-vdW-DF2 its top was over 0.1 eV lower (about 14% of a typical barrier) in 24, and that much higher in 11. Only 10 of the lower ones were converged saddles that lead to the products, and those were at most 0.5 eV lower.", "As a test of the program alone, VASP made r²SCAN+rVV10 single points on the same structures for 1099 steps of smaller fragments without spin. Its barriers differed from our DFT code's by a mean 0.004 eV (0.6% of their mean size), and by at most 0.03."], "outcome": "The top is a saddle that was converged on DFT's forces, with a negative curvature along its mode. DFT relaxations from its two sides gave the structures before and after it. Those could stop at 0.05 eV/Å, so either may be a shelf and no true minimum.", "top_above_the_reactants_eV": {"rev-vdW-DF2": 0.21, "r²SCAN+rVV10": 0.28, "optB88-vdW": 0.24, "RPBE": 0.28, "range": "0.07 eV, 28% of their mean size (0.07 eV without RPBE)"}, "reaction_energy_eV": {"rev-vdW-DF2": -0.52, "r²SCAN+rVV10": -0.53, "optB88-vdW": -0.44, "RPBE": -0.53, "range": "0.09 eV, 18% of their mean size (0.09 eV without RPBE)", "signs": "agree"}, "rates": {"about": "By transition-state theory, at kT/h over the highest in free energy of the top and the two sides, with no tunnelling, diffusion or count of equivalent paths. Where two fragments meet, a constant is per site, and is to be multiplied by both coverages. The adsorbate's atoms vibrate harmonically on a rigid slab, with imaginary modes and those under 50 cm⁻¹ raised to that, which understates the entropy of what is loosely bound.", "°C": [200, 300, 400], "forward": {"rev-vdW-DF2_zero_point_change_to_the_top_eV": -0.01, "rev-vdW-DF2_prefactor_over_the_top_at_300_°C_per_s": "4.1e+12", "log10_rate_constant_per_s": {"rev-vdW-DF2": [10.5, 10.9, 11.2], "r²SCAN+rVV10": [9.8, 10.3, 10.6], "optB88-vdW": [10.2, 10.6, 10.9], "RPBE": [9.8, 10.3, 10.6], "range": [0.7, 0.6, 0.6], "range_without_RPBE": [0.7, 0.6, 0.6]}}, "backward": {"rev-vdW-DF2_zero_point_change_to_the_top_eV": -0.02, "rev-vdW-DF2_prefactor_over_the_top_at_300_°C_per_s": "1.9e+12", "log10_rate_constant_per_s": {"rev-vdW-DF2": [4.7, 6.0, 7.0], "r²SCAN+rVV10": [3.9, 5.4, 6.4], "optB88-vdW": [5.2, 6.4, 7.3], "RPBE": [3.8, 5.3, 6.4], "range": [1.4, 1.1, 0.9], "range_without_RPBE": [1.3, 1.0, 0.9]}}}, "in_rev-vdW-DF2": {"apart": {"RhCl3*": "Rh to 2 Rh and 2 Si; Cl to 1 Rh (×2); Cl to 1 Si", "Si*": "Si to 4 Rh and 2 Si", "RhCl2*": "Rh to 4 Rh and 2 Si; Cl to 1 Rh (×2)", "SiCl*": "Si to 3 Rh and 2 Si"}, "along_the_path": {"before": {"eV_against_the_top_on_the_structures_mesh": -0.05, "parting_Rh1–Cl4_Å": 2.36, "forming_Cl4–Si5_Å": 3.18, "bonded": "Rh to 2 Rh and 2 Si; Cl to 1 Rh; Cl to 1 Si; Si to 4 Rh and 2 Si"}, "top": {"eV_against_the_top_on_the_structures_mesh": 0.0, "parting_Rh1–Cl4_Å": 2.43, "forming_Cl4–Si5_Å": 2.49, "bonded": "Rh to 2 Rh and 2 Si; Cl to 1 Rh; Cl to 1 Si; Si to 3 Rh and 2 Si"}, "after": {"eV_against_the_top_on_the_structures_mesh": -0.92, "parting_Rh1–Cl4_Å": 3.58, "forming_Cl4–Si5_Å": 2.12, "bonded": "Rh to 2 Rh and 2 Si; Cl to 1 Si (×2); Si to 2 Rh"}}, "at_the_top": {"bonds_to_the_slab_Å": {"Rh1–Si(s)": [2.25, 2.49], "Rh1–Rh(s)": [2.77, 2.93], "Cl2–Rh(s)": [2.64], "Cl3–Si(s)": [2.22], "Si5–Rh(s)": [2.41, 2.5, 2.8], "Si5–Si(s)": [2.57, 2.59]}, "own_bonds_Å": {"Rh1–Cl2": 2.33, "Rh1–Cl3": 2.7, "Rh1–Cl4": 2.43, "Cl4–Si5": 2.49}, "bader_charge_e": -1.09, "bader_charges_e": {"Rh1": -0.11, "Cl2": -0.44, "Cl3": -0.64, "Cl4": -0.51, "Si5": 0.6}, "work_function_eV": {"clean": 4.84, "with_it": 5.26}, "d_band_centre_of_the_bonded_atoms_when_clean_eV": -2.07, "largest_move_of_a_slab_atom_Å": 0.49, "wavenumbers_cm-1": "46 59 81 94 97 110 118 134 148 192 203 223 258 276 290", "structure_Å": "Rh1 0.00 0.00 1.73; Cl2 1.89 -1.36 1.83; Cl3 1.44 2.16 2.49; Cl4 -1.93 1.12 2.68; Si5 -1.80 2.95 1.01; Rh(s) 0.97 -0.05 -0.87; Rh(s) -1.63 0.97 -0.50; Si(s) -0.97 -1.31 0.18; Si(s) 0.56 2.06 0.45; Rh(s) 3.06 -2.05 -0.43; Si(s) -1.36 3.20 -1.51; Rh(s) -3.64 2.90 -0.57; Rh(s) -1.99 5.34 -0.44"}}, "doubts": ["Some of these results are doubtful; see the notes after them."], "notes_on_the_results": {"doubts": ["On a rigid slab the saddle has no imaginary mode, so its lowest one is left out of the rates."]}, "run_times": ["a search for a fragment's poses with the learned potential PET-MAD (100 atoms): 780 s on 16 vCPUs (AMD EPYC).", "a search for a step's saddles with the learned potential PET-MAD (101 atoms): 2,727 s on 16 vCPUs (Intel Xeon).", "rev-vdW-DF2 search for a saddle and its ends in our DFT code, with the learned potential PET-MAD choosing the steps, 2 runs (101 atoms): 831 to 985 s each on 16 vCPUs (AMD EPYC, Intel Xeon).", "rev-vdW-DF2 relaxation of a slab in our DFT code (96 atoms): 34 s on 16 vCPUs (AMD EPYC).", "rev-vdW-DF2 single point on a slab in our DFT code, with a search for lower electronic states, 3 runs (96 to 101 atoms): 30 to 343 s each on 16 vCPUs (AMD EPYC).", "r²SCAN+rVV10 single point on a slab in our DFT code, with a search for lower electronic states, 2 runs (96 to 101 atoms): 138 to 233 s each on 16 vCPUs (AMD EPYC).", "optB88-vdW single point on a slab in our DFT code, with a search for lower electronic states, 2 runs (96 to 101 atoms): 26 to 52 s each on 16 vCPUs (AMD EPYC, Intel Xeon).", "RPBE single point on a slab in our DFT code, with a search for lower electronic states, 2 runs (96 to 101 atoms): 19 to 26 s each on 16 vCPUs (AMD EPYC).", "searches for saddles and their ends with a learned potential, and not DFT (101 atoms): 39 s on one shared H100.", "rev-vdW-DF2 force constants of an adsorbate by finite differences in our DFT code (101 atoms): 848 s on 16 vCPUs (Intel Xeon)."]}